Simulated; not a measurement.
{"formula": "Cr3FeAs4", "space_group": "P2/m", "property": "plasma frequency and Fermi velocity", "method": {"name": "r²SCAN", "program": "The DFT code and BoltzTraP2 26.3.1", "known_error": "In our tests on 28 metals, its plasma frequencies missed the measured ones by 13% in the median and were mostly too high, most of all in the magnets Fe and FeSn, at 1.7 and 2.6 times the measured."}, "notes": ["BoltzTraP2 interpolated the bands from 1098 irreducible k-points. The sums over the Fermi surface are at 300 K, without spin–orbit coupling. The plasma frequency is Drude's, unscreened. All electrons are taken to have one mean free path λ, which isn't calculated. Correlations that make electrons heavier are left out.", "These are the figures of the magnetic order that is given, and can change much with that order.", "The remaining notes are on the crystal's structure and ground state.", "r²SCAN puts the magnetic metals Cr, Fe and Co too low in energy beside many of their compounds, so one that has been made can seem unstable, most of all where that element is among its competing phases.", "r²SCAN can give a metal moments that are too large, or that the real one lacks, and can choose the wrong order.", "r²SCAN's large moments on Cr made several metals' volumes over 5% too large in our tests."], "structure": {"cell": {"a": 5.51, "b": 3.712, "c": 6.507, "beta": 90.12}, "sites": [["Cr", "1a", 0, 0, 0], ["Cr", "1d", 0.5, 0, 0], ["Cr", "1f", 0, 0.5, 0.5], ["Fe", "1h", 0.5, 0.5, 0.5], ["As", "2m", 0.2541, 0, 0.6685], ["As", "2n", 0.2527, 0.5, 0.1685]], "relaxed_in": "r²SCAN", "starting_structure": "a calculated one from the Materials Project"}, "values": {"plasma_frequency_eV": 3.08, "rms_fermi_velocity_1e5_m_per_s": 4.73, "resistivity_times_mean_free_path_1e-16_ohm_m2": 26.7, "lowest_plasma_frequency_eV": 2.59, "highest_plasma_frequency_eV": 3.36, "resistivity_times_mean_free_path_along_best_axis_1e-16_ohm_m2": 23.3, "resistivity_times_mean_free_path_along_worst_axis_1e-16_ohm_m2": 34.0, "spin_polarisation_of_current_percent": 54}, "ground_state": {"method": "r²SCAN", "program": "dft", "energy_above_hull_meV_per_atom": 33, "magnetic_order": "ferrimagnetic"}, "notes_on_the_results": {"notes": ["The plasma frequency is 3.36 eV at 9° from [10−1], 3.23 along b and 2.59 at 19° from [101], with a root mean square of 3.08.", "The resistivity times λ is 23.3 × 10⁻¹⁶ Ω m² along b, 24.8 at 14° from [10−1] and 34.0 at 23° from [101], with a harmonic mean of 26.7.", "The mean plasma frequency is 2.70 eV for the majority spin and 1.47 eV for the minority spin, which add in squares. In these sums the two spins have 0.18 and 0.09 states per eV and atom, with root-mean-square velocities of 5.14 and 3.83 × 10⁵ m/s. With one relaxation time, the current's spin polarisation is 54%, in favour of the majority spin.", "The remaining notes are on the crystal's structure and ground state.", "The crystal's relaxation began in space group Pm with 8 atoms in the primitive cell, and ended within 0.03 Å of the higher symmetry of space group P2/m."]}, "run_times": {"this_property": ["r²SCAN single point with band energies, 6 runs (8 atoms, 640 k-points, spin-polarised): from 27 s (bands at 155 k-points) to 87 s (bands at 403 k-points) on 16 vCPUs (AMD EPYC), summing to 4.5 min.", "BoltzTraP2, band interpolation and Boltzmann transport, 3 runs (8 atoms, 10 bands): from 5 s (155 irreducible k-points) to 12 s (1,098 irreducible k-points) on 4 vCPUs (AMD EPYC), summing to 22 s.", "Together these used 73 vCPU-minutes."]}}